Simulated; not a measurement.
{"formula": "C3H9Cl3GaSb", "space_group": "Pnma", "property": "relaxed structure and formation energy", "method": {"name": "r²SCAN+rVV10", "program": "dft", "known_error": "On molecular and organic crystals with hydrogen in our tests, none with a Hubbard U, it put 14 formation energies 0.1 eV per atom below their measured enthalpies, and made volumes 5% too small, on average. Its competing phases and elements may have used any of our builds. Put on one zero, their energies agreed within 0.13 meV per atom in nine of ten, but about one magnetic run in fifty ended in another state."}, "notes": ["The values with spin–orbit coupling rest on a further run, with no atom moved. All the others leave it out.", "The hull is built from a list of measured and predicted phases of these elements, in the same method. Most of those were relaxed by a learned potential and then loosely by DFT, which in a few left the potential's cell as it was.", "The formation energy leaves out zero-point energy, which matters with so much hydrogen.", "The cohesive energy is relative to free atoms, and not to free molecules.", "An organic compound can lie far above the hull and still keep, since its bonds change only over high barriers.", "The groups are judged by their atoms' distances, and leave out bonds to metals.", "A label such as C1 counts that element's sites, in the structure's order.", "Our list of phases has no other structure of this formula, so none was compared.", "In a crystal of molecules, the gap in r²SCAN+rVV10 was typically 35 to 45% narrower than by G₀W₀ in our tests."], "structure": {"cell": {"a": 15.304, "b": 9.827, "c": 6.343}, "sites": [["Ga", "4c", 0.0307, 0.25, 0.0154], ["Sb", "4c", 0.3728, 0.25, 0.3256], ["C", "4c", 0.272, 0.25, 0.5555], ["C", "8d", 0.1535, 0.5825, 0.6256], ["H", "4c", 0.2092, 0.25, 0.4747], ["H", "8d", 0.105, 0.5822, 0.5004], ["H", "8d", 0.149, 0.4887, 0.7155], ["H", "8d", 0.2191, 0.5961, 0.5621], ["H", "8d", 0.2211, 0.6591, 0.152], ["Cl", "4c", 0.0302, 0.25, 0.6715], ["Cl", "8d", 0.1014, 0.071, 0.1342]], "relaxed_in": "r²SCAN+rVV10", "before_relaxation": {"source": "a measured one from the Crystallography Open Database", "space_group": "Pnma", "cell": {"a": 15.215, "b": 10.038, "c": 6.441}, "sites": [["Ga", "4c", 0.0355, 0.25, 0.0195], ["Sb", "4c", 0.3779, 0.25, 0.3199], ["C", "4c", 0.2756, 0.25, 0.5413], ["C", "8d", 0.1476, 0.5852, 0.6272], ["H", "4c", 0.222, 0.25, 0.478], ["H", "8d", 0.106, 0.58, 0.535], ["H", "8d", 0.147, 0.512, 0.703], ["H", "8d", 0.204, 0.598, 0.569], ["H", "8d", 0.219, 0.673, 0.12], ["Cl", "4c", 0.0308, 0.25, 0.6836], ["Cl", "8d", 0.1046, 0.0741, 0.132]]}}, "values": {"formation_energy_eV_per_atom": -0.442, "energy_above_hull_meV_per_atom": 50, "cohesive_energy_eV_per_atom": 3.61, "band_gap_eV": 4.73, "gap_is_direct": true, "least_direct_gap_eV": 4.73, "density_g_per_cm3": 2.39, "volume_Å3_per_atom": 14.03, "magnetic_order": "none", "formation_energy_with_spin_orbit_eV_per_atom": -0.441, "band_gap_with_spin_orbit_eV": 4.73, "least_direct_gap_with_spin_orbit_eV": 4.73, "covalent_groups_of_non_metals_per_formula_unit": {"CH3": 3}, "dimensions_of_bonding": 0, "is_polar": false, "nearest_neighbours_Å": {"C–H": 1.09, "Sb–C": 2.12, "Ga–Cl": 2.18}, "neighbours": {"Ga": "3 Cl (1 at 2.18 and 2 at 2.20 Å) and 1 Sb at 2.62 Å [GaCl₃Sb tetrahedron, angles 106 to 112°]", "Sb": "3 C at 2.12 Å and 1 Ga at 2.62 Å [SbC₃, with angles of 102 and 106°]", "C1 and C2": "3 H at 1.09 Å and 1 Sb at 2.12 Å", "H1, H2, H3, H4 and H5": "1 C at 1.09 Å", "Cl1 and Cl2": "1 Ga at 2.18 to 2.20 Å"}, "lowest_mixture_of_other_formulas": [{"formula": "CH4", "space_group": "I-43m", "share_of_atoms": 0.662, "formation_energy_eV_per_atom": -0.258, "structure_is_from": "the Materials Project"}, {"formula": "GaCl3", "space_group": "P2_1/c", "share_of_atoms": 0.235, "formation_energy_eV_per_atom": -1.366, "structure_is_by_analogy": true}, {"formula": "Sb", "share_of_atoms": 0.059}, {"formula": "C", "share_of_atoms": 0.044}], "energy_above_that_mixture_meV_per_atom": 50}, "measured": ["Measured at 173 K: a = 15.215 Å, b = 10.038 Å and c = 6.441 Å (Hering et al., Inorganic Chemistry, 2012; COD 4329845). The relaxed volume is 3.0% smaller. In the measured cell, the relaxed fractional coordinates put every atom but H within 0.11 Å of its measured place, and every H within 0.26 Å. A measured place of H is often rough, above all where it was found with X-rays, which hardly see H and put it too near the atom that it is bonded to.", "Measured: volume 14.47 Å³/atom (173 K, diffraction)."], "notes_on_the_results": {"notes": ["DFT reaches this structure both by itself and after a learned potential has taken the relaxation's first steps. No distortion of lower symmetry was looked for, except any that an order of spins or orbitals brings, so the crystal may be unstable against one.", "The strongest bonds, judged by their lengths, form separate GaSbC₃H₉Cl₃ groups, and the shortest contact between those is H–H at 2.50 Å. Between atoms other than H it is C–Cl at 3.55 Å.", "The formation energy is relative to α-Ga, rhombohedral Sb, graphite, H₂ molecules and Cl₂ molecules.", "The GaCl₃ in the mixture lies 5 meV per atom below a measured form, which is in space group C2/m (COD 8103997).", "The relaxed crystal is itself among the listed phases, and the Materials Project or the COD lists a sample in its space group.", "No moments survive from a start with parallel spins.", "The band gap is direct, at Γ."]}, "run_times": {"relaxation_and_ground_state": ["The learned potential PET-MAD, first guess at the structure, which DFT may not use (68 atoms): 32 s on 4 vCPUs (AMD EPYC).", "r²SCAN+rVV10 single point, 3 runs (68 atoms): from 9 s (8 k-points) to 40 s (12 k-points, spin-polarised) on 16 vCPUs (Intel Xeon), summing to 69 s.", "r²SCAN+rVV10 relaxation, 4 runs (68 atoms): from 8 s (8 k-points, 3 steps) to 53 s (40 k-points, 2 steps) on 16 vCPUs, summing to 2.1 min.", "r²SCAN+rVV10 single point with band energies, 2 runs (68 atoms, 12 k-points): 13 s (bands at 4 k-points) and 53 s (bands at 39 k-points) on 16 vCPUs (Intel Xeon).", "r²SCAN+rVV10+SOC single point with band energies (68 atoms, 8 k-points, bands at 12 k-points): 50 s on 16 vCPUs (Intel Xeon).", "Together these used 85 vCPU-minutes."]}}